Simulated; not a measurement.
{"formula": "BaPd2S4", "space_group": "P2_1/m", "property": "self-trapping of a carrier as a small polaron", "of": {"carrier": "electron"}, "method": {"name": "r²SCAN supercell at one k-point, searched from several distortions in PBEsol, with the carrier's self-interaction avoided by taking its energy from an orbital of the distorted, neutral cell and its forces from a run with a twentieth of it", "program": "VASP 6.6.1, with our DFT code for the permittivities", "known_error": "In 34 cases in oxides and halides, of which only three were free holes, it agreed with measurement on whether a carrier traps itself."}, "notes": ["A starting distortion around a single atom was calculated for Pd, and for no other element.", "Only a few of the crystal's bonds and sites were distorted, so a trap elsewhere isn't ruled out."], "structure": {"cell": {"a": 6.753, "b": 6.82, "c": 7.269, "beta": 110.05}, "sites": [["Ba", "2e", 0.285, 0.25, 0.4945], ["Pd", "2a", 0, 0, 0], ["Pd", "2e", 0.517, 0.25, 0.0109], ["S", "2e", 0.0263, 0.25, 0.7876], ["S", "2e", 0.7964, 0.25, 0.5094], ["S", "4f", 0.3675, 0.0046, 0.1443]], "relaxed_in": "r²SCAN", "starting_structure": "a calculated one from the Materials Project"}, "values": {"trapping_energy_eV": 0.0}, "ground_state": {"method": "r²SCAN", "program": "our DFT code", "energy_above_hull_meV_per_atom": 0, "magnetic_order": "none"}, "notes_on_the_results": {"notes": ["The supercell has 56 atoms, and its images lie 10.5 Å apart. In that cell, at one mean-value k-point, away from Γ, VASP relaxed three starting distortions with PBEsol, in which none bound the electron, and then the likeliest of them with r²SCAN. In r²SCAN, at that k-point, the undistorted cell's lowest empty orbital is 57% on Pd and 38% on S, counting only what lies within spheres about the atoms, which would miss much of it if it is s-like.", "No self-trapped electron was found. From the likeliest starting structure it spread too far to count as localised in both functionals, even when the forces that it exerts on the atoms were artificially increased. So the trapping energy is given as 0. A large polaron, wider than the cell, isn't ruled out.", "The remaining notes are on the crystal's structure and ground state.", "At its size, the gap in r²SCAN is typically 20 to 40% too narrow, by our tests, and can be under half the real one."]}, "run_times": {"this_property": ["Our DFT code, r²SCAN single point (14 atoms, 36 k-points): 8 s on 4 vCPUs (AMD EPYC).", "Our DFT code, r²SCAN DFPT Γ-point phonons, permittivity and Born charges with their ground state (14 atoms, 72 k-points, further k-points of its own for the field's response): 58 s on 16 vCPUs (AMD EPYC).", "pydefect, finite-size charge corrections, 2 runs: 2 to 3 s each on 4 vCPUs (AMD EPYC)."]}}